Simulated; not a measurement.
{"formula": "HfCuAu", "space_group": "P4/mmm", "property": "electric field gradients and quadrupole couplings", "method": {"name": "r²SCAN", "program": "dft", "known_error": "These runs use the DFT code's usual PAW data, as the ground state did."}, "notes": ["The gradients are for atoms at rest. Vzz is the tensor's principal value of largest size. A coupling is the size of eQVzz/h, for the isotope's tabulated quadrupole moment Q (Stone, IAEA, INDC(NDS)-0833, 2021). A site's number counts its element's sites in the structure's order.", "Spin–orbit coupling is left out, which can move the gradients at and beside Hf and Au. In our tests it moved some heavy elements' by next to nothing, and Bi's in Bi₂Se₃ by over half.", "The gradients are those of the magnetic state, whose order, uneven filling of the orbitals or slight distortion can give a site a gradient or an asymmetry that the structure's symmetry forbids. Where it makes a site's atoms differ, the largest is given. An NQR line leaves out the hyperfine field of that order, which would split it."], "caution": "Some of these results are doubtful; see the notes after them.", "structure": {"cell": {"a": 3.404, "c": 8.638}, "sites": [["Hf", "1a", 0, 0, 0], ["Hf", "1d", 0.5, 0.5, 0.5], ["Cu", "2g", 0, 0, 0.3375], ["Au", "2h", 0.5, 0.5, 0.1804]], "relaxed_in": "r²SCAN", "starting_structure": "a calculated one from the Open Quantum Materials Database"}, "values": {"sites": {"Hf1": {"Vzz_1e21_V_per_m2": 7.38, "asymmetry": 0.0, "isotope": "177Hf", "quadrupole_coupling_size_MHz": 602, "highest_NQR_line_MHz": 129}, "Hf2": {"Vzz_1e21_V_per_m2": -1.48, "asymmetry": 0.0, "isotope": "177Hf", "quadrupole_coupling_size_MHz": 121, "highest_NQR_line_MHz": 25.9}, "Cu": {"Vzz_1e21_V_per_m2": -0.05, "asymmetry": 0.0, "isotope": "63Cu", "quadrupole_coupling_size_MHz": 0.249, "highest_NQR_line_MHz": 0.125}, "Au": {"Vzz_1e21_V_per_m2": 2.61, "asymmetry": 0.0, "Vzz_axis": "along c (towards a neighbouring Hf)", "isotope": "197Au", "quadrupole_coupling_size_MHz": 34.5, "highest_NQR_line_MHz": 17.3}}}, "ground_state": {"method": "r²SCAN", "program": "dft", "energy_above_hull_meV_per_atom": 66, "magnetic_order": "ferrimagnetic", "kind_of_order_is_decided_in_this_method": false}, "notes_on_the_results": {"notes": ["By Löwdin's projections in the DFT code, Au's d orbitals hold 9.53 electrons, and dxy + dx²−y² − (dxz + dyz)/2 − dz² is +0.07, with z along the axis of Vzz. These counts move charge from anions to cations, so they compare only between sites with like neighbours, and to about 0.03 electron. A positive imbalance makes Vzz more positive, but uneven p orbitals, which aren't counted, often outweigh it.", "The gradient at Au is less sure than the known error says. Those of linear gold(I) were 11 to 38% too small, and those of square-planar gold(III) up to 1.9 mm/s off, most of all where the measured one is near zero.", "At Hf1, Hf2 and Cu, a coarser mesh of k-points may change the gradient by up to a quarter, or by 0.04 × 10²¹ V/m² where it is small.", "The remaining notes are on the crystal's structure and ground state.", "The magnetic order is undecided, since a rougher run with opposed spins, which are slight within the atomic spheres, ended near or below parallel spins and wasn't followed up. DFT often gives a metal weak moments that the real one lacks, so this one's may not be real."]}, "run_times": {"this_property": ["r²SCAN single point with electric field gradients (6 atoms, 3,888 k-points, spin-polarised): 2.1 min on 16 vCPUs (Intel Xeon).", "r²SCAN single point with electric field gradients on a coarser k-mesh as a check (6 atoms, 1,960 k-points, spin-polarised): 2.9 min on 4 vCPUs (Intel Xeon).", "r²SCAN single point (6 atoms, 800 k-points, spin-polarised): 87 s on 4 vCPUs (AMD EPYC).", "Together these used 52 vCPU-minutes."]}}